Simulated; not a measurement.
{"series": "Core levels of the products of the adsorption of F2 on the close-packed faces of bare metals", "what_changes": "the metal", "about": "These values are gathered from the members' own records, and the series may have further members that aren't given here. A pair of members is compared in the methods that have both. The methods disagree on it if two put it in opposite orders, each by more than any stated margin, and it's otherwise too close to tell if one is within that margin. Signs are counted likewise. A percentage is null where the mean size is within the margin. Agreement between methods doesn't show that they're right.", "quantities": [{"quantity": "F 1s binding energy from the Fermi level, in eV", "methods_and_checks": ["Plane-wave PAW DFT in VASP 6.6.1, as the difference of total energies with and without a core hole, corrected on a surface for the hole's periodic images. Each functional takes the same structure, which r²SCAN+rVV10 in our DFT code relaxed, mostly from a learned potential's proposal. Each element's binding energies are tied to one measured line, so the functionals' agreement on their size shows little, and it's their changes between members that test them. The runs have a frozen core, and on our test molecules r²SCAN's 2p shifts of Al, Si, P and S were on average 6 to 7% larger than all-electron PySCF's, by up to 0.6 eV, and some metals' were off by as large a share or more. A small shift whose initial- and final-state parts nearly cancel can be off by a larger one. A member with unlike atoms of an element gives the sort that its note names. Unless the quantity names an element, that atom can be of another element from one member to the next, as the one that binds comes first. Outside metals each face has its own zero, its vacuum level, so a change of binding energy between faces includes that of their potentials, and spectra wouldn't show it as it stands. Members can differ in their site and coverage, and their own records have the known errors."], "members": [{"member": "bare Al(111)", "note": "1s of F, bonded to Al of the surface; its sort is unchecked against measurements", "r²SCAN": 683.79, "RPBE": 683.77, "PBEsol": 683.89}, {"member": "bare Co(0001)", "note": "1s of F, bonded to 3 Co of the surface; its sort is unchecked against measurements", "r²SCAN": 683.75, "RPBE": 683.76, "PBEsol": 683.86}, {"member": "bare Cu(111)", "note": "1s of F, bonded to 3 Cu of the surface; its sort is unchecked against measurements", "r²SCAN": 683.02, "RPBE": 683.04, "PBEsol": 683.12}, {"member": "bare Mo(110)", "note": "1s of F, bonded to 3 Mo of the surface; its sort is unchecked against measurements", "r²SCAN": 684.66, "RPBE": 684.6, "PBEsol": 684.73}, {"member": "bare Ru(0001)", "note": "1s of F, bonded to 3 Ru of the surface; its sort is unchecked against measurements", "r²SCAN": 683.15, "RPBE": 683.19, "PBEsol": 683.31}, {"member": "bare Rh(111)", "note": "1s of F, bonded to 3 Rh of the surface; its sort is unchecked against measurements", "r²SCAN": 682.7, "RPBE": 682.74, "PBEsol": 682.85}, {"member": "bare Pd(111)", "note": "1s of F, bonded to 3 Pd of the surface; its sort is unchecked against measurements", "r²SCAN": 681.99, "RPBE": 682.04, "PBEsol": 682.14}, {"member": "bare W(110)", "note": "1s of F, bonded to 2 W of the surface; its sort is unchecked against measurements", "r²SCAN": 684.38, "RPBE": 684.38, "PBEsol": 684.49}, {"member": "bare Ir(111)", "note": "1s of F, bonded to Ir of the surface; its sort is unchecked against measurements", "r²SCAN": 681.72, "RPBE": 681.87, "PBEsol": 681.94}, {"member": "bare Pt(111)", "note": "1s of F, bonded to Pt of the surface; its sort is unchecked against measurements", "r²SCAN": 681.26, "RPBE": 681.38, "PBEsol": 681.44}], "agreement": {"margin": 0.1, "all methods": {"on_each_member's_sign": {"agree": 10, "disagree": 0}, "on_each_pair's_order": {"agree": 44, "disagree": 0, "too_close_to_tell": 1}}, "RPBE against r²SCAN": {"on_each_member's_sign": {"agree": 10, "disagree": 0}, "on_each_pair's_order": {"agree": 44, "disagree": 0, "too_close_to_tell": 1}, "mean_difference": 0.035, "mean_absolute_difference_as_percent_of_the_mean_size": 0.0, "mean_absolute_difference_in_changes_between_members_as_percent_of_their_mean_size": 5.3}, "PBEsol against r²SCAN": {"on_each_member's_sign": {"agree": 10, "disagree": 0}, "on_each_pair's_order": {"agree": 44, "disagree": 0, "too_close_to_tell": 1}, "mean_difference": 0.135, "mean_absolute_difference_as_percent_of_the_mean_size": 0.0, "mean_absolute_difference_in_changes_between_members_as_percent_of_their_mean_size": 3.9}}}, {"quantity": "shift from free F2's F bonded to F, in eV", "methods_and_checks": ["Plane-wave PAW DFT in VASP 6.6.1, as the difference of total energies with and without a core hole, corrected on a surface for the hole's periodic images. Each functional takes the same structure, which r²SCAN+rVV10 in our DFT code relaxed, mostly from a learned potential's proposal. Each element's binding energies are tied to one measured line, so the functionals' agreement on their size shows little, and it's their changes between members that test them. The runs have a frozen core, and on our test molecules r²SCAN's 2p shifts of Al, Si, P and S were on average 6 to 7% larger than all-electron PySCF's, by up to 0.6 eV, and some metals' were off by as large a share or more. A small shift whose initial- and final-state parts nearly cancel can be off by a larger one. A member with unlike atoms of an element gives the sort that its note names. Unless the quantity names an element, that atom can be of another element from one member to the next, as the one that binds comes first. Outside metals each face has its own zero, its vacuum level, so a change of binding energy between faces includes that of their potentials, and spectra wouldn't show it as it stands. Members can differ in their site and coverage, and their own records have the known errors."], "members": [{"member": "bare Al(111)", "note": "1s of F, bonded to Al of the surface; counted from free F2's F bonded to F; its sort is unchecked against measurements", "r²SCAN": -8.89, "RPBE": -8.93, "PBEsol": -8.85}, {"member": "bare Co(0001)", "note": "1s of F, bonded to 3 Co of the surface; counted from free F2's F bonded to F; its sort is unchecked against measurements", "r²SCAN": -7.99, "RPBE": -8.13, "PBEsol": -7.88}, {"member": "bare Cu(111)", "note": "1s of F, bonded to 3 Cu of the surface; counted from free F2's F bonded to F; its sort is unchecked against measurements", "r²SCAN": -8.88, "RPBE": -9.02, "PBEsol": -8.8}, {"member": "bare Mo(110)", "note": "1s of F, bonded to 3 Mo of the surface; counted from free F2's F bonded to F; its sort is unchecked against measurements", "r²SCAN": -7.45, "RPBE": -7.62, "PBEsol": -7.37}, {"member": "bare Ru(0001)", "note": "1s of F, bonded to 3 Ru of the surface; counted from free F2's F bonded to F; its sort is unchecked against measurements", "r²SCAN": -8.55, "RPBE": -8.62, "PBEsol": -8.36}, {"member": "bare Rh(111)", "note": "1s of F, bonded to 3 Rh of the surface; counted from free F2's F bonded to F; its sort is unchecked against measurements", "r²SCAN": -8.91, "RPBE": -8.97, "PBEsol": -8.7}, {"member": "bare Pd(111)", "note": "1s of F, bonded to 3 Pd of the surface; counted from free F2's F bonded to F; its sort is unchecked against measurements", "r²SCAN": -9.48, "RPBE": -9.56, "PBEsol": -9.3}, {"member": "bare W(110)", "note": "1s of F, bonded to 2 W of the surface; counted from free F2's F bonded to F; its sort is unchecked against measurements", "r²SCAN": -7.45, "RPBE": -7.61, "PBEsol": -7.43}, {"member": "bare Ir(111)", "note": "1s of F, bonded to Ir of the surface; counted from free F2's F bonded to F; its sort is unchecked against measurements", "r²SCAN": -9.46, "RPBE": -9.45, "PBEsol": -9.26}, {"member": "bare Pt(111)", "note": "1s of F, bonded to Pt of the surface; counted from free F2's F bonded to F; its sort is unchecked against measurements", "r²SCAN": -9.7, "RPBE": -9.76, "PBEsol": -9.57}], "agreement": {"margin": 0.1, "all methods": {"on_each_member's_sign": {"agree": 10, "disagree": 0}, "on_each_pair's_order": {"agree": 40, "disagree": 0, "too_close_to_tell": 5}}, "RPBE against r²SCAN": {"on_each_member's_sign": {"agree": 10, "disagree": 0}, "on_each_pair's_order": {"agree": 40, "disagree": 0, "too_close_to_tell": 5}, "mean_difference": -0.091, "mean_absolute_difference_as_percent_of_the_mean_size": 1.1, "mean_absolute_difference_in_changes_between_members_as_percent_of_their_mean_size": 7.2}, "PBEsol against r²SCAN": {"on_each_member's_sign": {"agree": 10, "disagree": 0}, "on_each_pair's_order": {"agree": 40, "disagree": 0, "too_close_to_tell": 5}, "mean_difference": 0.124, "mean_absolute_difference_as_percent_of_the_mean_size": 1.4, "mean_absolute_difference_in_changes_between_members_as_percent_of_their_mean_size": 8.6}}}, {"quantity": "shift from the substrate's own line, of a surface atom that the species has changed, in eV", "methods_and_checks": ["Plane-wave PAW DFT in VASP 6.6.1, as the difference of total energies with and without a core hole, corrected on a surface for the hole's periodic images. Each functional takes the same structure, which r²SCAN+rVV10 in our DFT code relaxed, mostly from a learned potential's proposal. Each element's binding energies are tied to one measured line, so the functionals' agreement on their size shows little, and it's their changes between members that test them. The runs have a frozen core, and on our test molecules r²SCAN's 2p shifts of Al, Si, P and S were on average 6 to 7% larger than all-electron PySCF's, by up to 0.6 eV, and some metals' were off by as large a share or more. A small shift whose initial- and final-state parts nearly cancel can be off by a larger one. A member with unlike atoms of an element gives the sort that its note names. Unless the quantity names an element, that atom can be of another element from one member to the next, as the one that binds comes first. Outside metals each face has its own zero, its vacuum level, so a change of binding energy between faces includes that of their potentials, and spectra wouldn't show it as it stands. Members can differ in their site and coverage, and their own records have the known errors."], "members": [{"member": "bare Al(111)", "note": "2p3/2 of surface Al bonded to 6 Al, and to F of the species; its sort is unchecked against measurements", "r²SCAN": 0.26, "RPBE": 0.29, "PBEsol": 0.27}, {"member": "bare Co(0001)", "note": "2p3/2 of surface Co bonded to 9 Co, and to F of the species; its own record has a doubt; its sort is unchecked against measurements", "r²SCAN": -0.11, "RPBE": -0.19, "PBEsol": -0.2}, {"member": "bare Cu(111)", "note": "2p3/2 of surface Cu bonded to 9 Cu, and to F of the species; its sort is unchecked against measurements", "r²SCAN": -0.45, "RPBE": -0.46, "PBEsol": -0.46}, {"member": "bare Mo(110)", "note": "3d5/2 of surface Mo bonded to 10 Mo, and to 2 F of the species; its sort is unchecked against measurements", "r²SCAN": 0.13, "RPBE": 0.1, "PBEsol": 0.12}, {"member": "bare Ru(0001)", "note": "3d5/2 of surface Ru bonded to 9 Ru, and to F of the species; its sort is unchecked against measurements", "r²SCAN": -0.25, "RPBE": -0.25, "PBEsol": -0.22}, {"member": "bare Rh(111)", "note": "3d5/2 of surface Rh bonded to 9 Rh, and to F of the species; its sort is unchecked against measurements", "r²SCAN": -0.38, "RPBE": -0.39, "PBEsol": -0.37}, {"member": "bare Pd(111)", "note": "3d5/2 of surface Pd bonded to 9 Pd, and to F of the species; its sort is unchecked against measurements", "r²SCAN": -0.29, "RPBE": -0.3, "PBEsol": -0.3}, {"member": "bare W(110)", "note": "4f7/2 of surface W bonded to 10 W, and to F of the species; its sort is unchecked against measurements", "r²SCAN": 0.03, "RPBE": 0.04, "PBEsol": 0.05}, {"member": "bare Ir(111)", "note": "4f7/2 of surface Ir bonded to 9 Ir, and to F of the species; its sort is unchecked against measurements", "r²SCAN": 0.13, "RPBE": 0.13, "PBEsol": 0.14}, {"member": "bare Pt(111)", "note": "4f7/2 of surface Pt bonded to 9 Pt, and to F of the species; its sort is unchecked against measurements", "r²SCAN": 0.47, "RPBE": 0.39, "PBEsol": 0.38}], "agreement": {"margin": 0.1, "all methods": {"on_each_member's_sign": {"agree": 8, "disagree": 0, "too_close_to_tell": 2}, "on_each_pair's_order": {"agree": 36, "disagree": 0, "too_close_to_tell": 9}}, "RPBE against r²SCAN": {"on_each_member's_sign": {"agree": 8, "disagree": 0, "too_close_to_tell": 2}, "on_each_pair's_order": {"agree": 37, "disagree": 0, "too_close_to_tell": 8}, "mean_difference": -0.018, "mean_absolute_difference_as_percent_of_the_mean_size": 10.4, "mean_absolute_difference_in_changes_between_members_as_percent_of_their_mean_size": 11.2}, "PBEsol against r²SCAN": {"on_each_member's_sign": {"agree": 9, "disagree": 0, "too_close_to_tell": 1}, "on_each_pair's_order": {"agree": 37, "disagree": 0, "too_close_to_tell": 8}, "mean_difference": -0.013, "mean_absolute_difference_as_percent_of_the_mean_size": 11.6, "mean_absolute_difference_in_changes_between_members_as_percent_of_their_mean_size": 12.6}}}]}